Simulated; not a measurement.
{"formula": "CaMgP2O7", "space_group": "P-1", "property": "point defect", "of": {"defect": "Mg vacancy"}, "method": {"name": "r²SCAN supercell at one k-point, searched from several starting structures in PBEsol, corrected for its size, and set against HSE06's band edges", "program": "VASP 6.6.1, with our DFT code for the band edges and the permittivity, and pydefect 0.10.1 for the correction", "known_error": "This sort of defect wasn't checked systematically, but donors' levels deeper than 0.1 eV were 0.4 eV from measured ones on average, and anion vacancies' 0.6 eV, and localised holes were up to 0.8 eV too deep; formation energies were 0.5 eV off for Schottky and Frenkel pairs, nearly all in halides, and a like calculation of neutral oxygen vacancies was 0.8 eV off."}, "notes": ["Charges from +2 to −2 were calculated, in a supercell of 88 atoms whose images lie 9.5 Å apart. There, at one mean-value k-point, away from Γ, VASP relaxed 45 defect structures with PBEsol, and then, with r²SCAN, the best at each charge that the defect held. A relaxation stops, often at its first step in the second functional, once it is predicted to gain under 4 meV more in the first or 8 meV in the second, and that gain is counted. One that runs out of steps may have up to 50 meV left. The size correction (after Kumagai and Oba) uses a static permittivity of 6.8 to 10.7 by axis.", "The remaining notes are on the crystal's structure and ground state.", "The gap in r²SCAN is typically 20 to 30% too narrow, by our tests."], "caution": "Some of these results are doubtful; see the notes after them.", "structure": {"cell": {"a": 6.437, "b": 6.531, "c": 6.622, "alpha": 66.14, "beta": 87.03, "gamma": 82.52}, "sites": [["Ca", "2i", 0.14, 0.2313, 0.3203], ["Mg", "2i", 0.3512, 0.4017, 0.7251], ["P", "2i", 0.142, 0.7307, 0.2493], ["P", "2i", 0.3709, 0.8615, 0.8276], ["O", "2i", 0.029, 0.3949, 0.7828], ["O", "2i", 0.066, 0.8838, 0.3631], ["O", "2i", 0.2195, 0.8947, 0.0169], ["O", "2i", 0.2716, 0.7066, 0.7534], ["O", "2i", 0.3283, 0.5542, 0.3646], ["O", "2i", 0.3743, 0.1023, 0.6575], ["O", "2i", 0.4158, 0.244, 0.063]], "relaxed_in": "r²SCAN", "starting_structure": "a guess, made by putting other elements into another crystal's structure, and relaxing or resizing it with learned potentials"}, "values": {"host_band_gap_eV": 7.22, "stable_charges": null, "transition_levels": [{"charges": "+2/+1", "above_valence_band_eV": 0.32, "below_conduction_band_eV": 6.89}, {"charges": "+1/0", "above_valence_band_eV": null, "below_conduction_band_eV": null}, {"charges": "0/-1", "above_valence_band_eV": null, "below_conduction_band_eV": null}, {"charges": "-1/-2", "above_valence_band_eV": 2.46, "below_conduction_band_eV": 4.75, "kind": "hole localised at the defect"}], "formation_energy_with_fermi_level_at_valence_band_top_eV": {"+2": 3.13, "+1": 3.46, "0": null, "-1": 4.64, "-2": 7.1}, "formation_energy_with_fermi_level_in_mid_gap_eV": -0.12, "growth_for_these_energies": {"favours_the_defect": "most", "chemical_potentials_from_elements_at_0_K_eV": {"Mg": -6.06}, "in_equilibrium_with": ["O₂ gas at 1000 K and 1 bar", "solid Mg₂P₂O₇ from the Materials Project", "solid MgP₂O₆ from the Materials Project"]}, "opposite_growth": {"chemical_potentials_from_elements_at_0_K_eV": {"Mg": -3.17}, "in_equilibrium_with": ["elemental P", "solid Mg₂P₂O₇ from the Materials Project", "solid Mg₃(PO₄)₂ from the Materials Project"], "adds_to_formation_energy_eV": 2.89}, "unpaired_electrons": {"+2": 0, "+1": 1, "0": 0, "-1": 1, "-2": 0}, "capture_of_a_carrier": {"charge_before": -1, "captures": "electron", "zero_phonon_line_eV": 4.75, "relaxation_energy_eV": 1.67, "mean_phonon_energy_meV": 77, "huang_rhys_factor": 21.6, "classical_barrier_to_nonradiative_capture_eV": 1.43, "emission_peak_if_radiative_eV": 3.09, "emission_width_at_300_K_eV": 0.89}}, "ground_state": {"method": "r²SCAN", "program": "our DFT code", "energy_above_hull_meV_per_atom": 0, "magnetic_order": "none"}, "notes_on_the_results": {"notes": ["Aligned by the mean electrostatic potential, HSE06's valence-band top lies 0.85 eV below r²SCAN's, and its conduction-band bottom 0.29 eV above r²SCAN's, whose gap is 6.08 eV with the supercell's settings. Unless it is said below, a deep level stays put while those edges move, so its depth changes by that edge's shift.", "The charges' crossing (+1/−2) lies 1.21 eV above the valence-band top. At the level (−1/−2) the hole is localised on a pair of O that were 2.51 Å apart. Its energy is taken from the orbital that it empties, in the distorted cell with that orbital filled, since r²SCAN would spread it out, and moves with the valence-band top from r²SCAN to HSE06.", "At a charge of −2, its 6 nearest O (at first 2.07 to 2.19 Å away) move about 0.3 Å outwards. At a charge of +1, with one unpaired electron and 74% of the atoms' spin on one O, one O atom nearby moves 1.6 Å, and then has 1 O at 1.37 Å. At a charge of +2, one O atom nearby moves 1.9 Å, and then has 2 O at 1.42 to 1.55 Å. At a charge of −1 the defect has the localised hole. It is shared by two O, which close from 2.51 to 2.29 Å and hold 62% and 30% of its orbital.", "At a charge of 0 it or the atoms near it can rearrange, but the best such structure that was found misses being stable by 0.56 eV where it comes nearest: one O atom nearby moves 1.4 Å towards the site, and then has 1 P at 1.48 Å, while 3 other O atoms move 0.7 to 1.1 Å, and two O have formed a bond of 1.51 Å.", "At a charge of −1 the defect can capture an electron from the conduction-band bottom, which frees 4.75 eV. The atoms then move, by 3.7 amu^½ Å in mass-weighted distance, and give 1.67 eV to phonons, so the emission peaks at 3.09 eV. Of that relaxation, 0.47 eV is the correction for the cell's size, mostly for the ions' polarisation beyond it. The motion and its forces are only those within the cell. By the forces that set off that motion, the phonons' mean energy is 77 meV, and so the Huang–Rhys factor is 22. That makes the band 0.84 eV wide at half its height in the cold, and 0.89 eV at 300 K. The two states' parabolas cross 1.4 eV up, which is the classical barrier to capture without light. Any error in HSE06's gap passes into these energies. Stiff modes rule the phonons' mean energy, so the Huang–Rhys factor is a lower bound. The electron is taken from its band's edge, though by this method it first traps itself in this crystal, by 1.15 eV, which would lower the zero-phonon line by as much. In our tests in GaN, this method's emission peaks were 0.15 to 0.9 eV too low.", "At a charge of +2 at least one starting structure didn't settle, or rearranged the whole cell, and is left out. At a charge of 0 or above, the vacancy's holes can bond the anions around it in many ways. So further starting structures brought those anions together, or moved one towards the empty site. The most promising new structures, if any, were also relaxed in r²SCAN, and count where it finds them clearly lower. A still lower one isn't ruled out.", "The closed shell at a charge of 0 came out unstable beside a stable open one, from whose structure it wasn't started. So a lower form or spin of it may have been missed, and its energy and levels aren't settled. With the Fermi level at the conduction-band bottom, Ca on Mg's site and a distant vacancy of Ca together cost 2.4 eV less, so there this vacancy may turn into such a pair. By this method a hole also traps itself in the perfect crystal, by 1.15 eV, so no more than the rest of its depth binds it to the defect.", "These numbers aren't settled, and are only for information. The charges that came out stable are +2, +1, −1 and −2. With the Fermi level at the valence-band top, the formation energy came out at 4.61 eV at a charge of 0. Counted from the valence-band top, the runs put the level (+1/−1) at 0.59 eV.", "O₂ is taken as no richer than at 1000 K and 1 bar, and all else is at 0 K. With the Fermi level less than 3.67 eV below the conduction-band bottom its energy is below zero, so it would form until it had pushed the Fermi level back.", "The level (+2/+1) lies inside r²SCAN's own valence band, and would leave the gap if it moved with that edge to HSE06's. By this method, the last hole at a charge of +2 is bound hardly more deeply, if at all, than one that traps itself in the perfect crystal, which gains 1.15 eV with its self-interaction avoided. So it may belong or pass to the host, and that charge may not be stable. Only the nearest neighbours are listed, so longer bonds may be left out. HSE06 often makes so wide a gap too narrow, by a few tenths of an eV or, in the widest, by over 2 eV, so levels may lie further from one edge or both than is given, and one just inside the true gap may be missed. The edges' error also passes into the formation energies of charged states, and of those with a shallow or localised carrier."]}, "run_times": {"this_property": ["Our DFT code, r²SCAN single point (22 atoms, 48 k-points): 14 s on 4 vCPUs (AMD EPYC).", "Our DFT code, HSE06 single point with band energies (22 atoms, 3×3×3 k-mesh, bands at 1 k-point): 82 s on 16 vCPUs (AMD EPYC).", "Our DFT code, r²SCAN single point with band energies (22 atoms, 80 k-points, bands at 4 k-points): 12 s on 16 vCPUs (AMD EPYC).", "Our DFT code, r²SCAN DFPT Γ-point phonons, permittivity and Born charges with their ground state (22 atoms, 48 k-points, further k-points of its own for the field's response): 58 s on 16 vCPUs (AMD EPYC).", "pydefect, finite-size charge corrections, 38 runs: 2 to 5 s each on 4 vCPUs, summing to 1.8 min.", "Its runs, timed or not, include those on the perfect crystal, and any on an element, but not those behind its hull of competing phases."]}}